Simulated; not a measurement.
{"material": "amorphous Ti₀.₆Zr₀.₄O₂ on 4H-SiC", "family": "amorphous insulators on GaN and silicon carbide", "design": {"channel": "4H-SiC", "host": "Ti", "guest": "Zr", "share": 0.4, "nitrogen": 0}, "what": "one periodic stack of amorphous Ti₀.₆Zr₀.₄O₂ and 4H-SiC(0001), with two interfaces", "formula": "Ti19Zr13C120H24O76Si120", "method": "Quenched from the melt with the learned potential PET-MAD, and partly relaxed in r²SCAN with the channel's inner planes held. The barriers use this stack's line-up, HSE06 edges for the channel, and dielectric-dependent PBE0 edges for the vibrating glass. The channel is two mirrored halves, whose backs are capped with hydrogen and face each other across a gap.", "check_against_measurements": {"summary": "Barriers for holes were compared with 18 photoemission values from three groups, mostly of simple oxides on GaN. A change of insulator within one group's values was 0.63 eV off, against 1.03 eV for predicting no change, but among the metal oxides alone it was hardly better than predicting no change. Barriers for electrons failed the same check (1.6 eV off, no better than no change), and oxynitrides, the interface's own dipole and the other properties are unchecked.", "properties": {"barrier for holes": {"bar": "missed, with an error in a change of 0.63 eV, where 0.5 was allowed and predicting no change gives 1.03", "least_change_taken_as_resolved": "0.65 eV"}}, "failed": {"barrier for electrons": "an error in a change of 1.63 eV, against a bar of 0.50 and 1.60 for predicting no change"}}, "known_limit": "Against 12 measured cases on GaN and SiC, ten of this method's conduction edges were within about 0.8 eV, as often high as low. MgO's was about 3 eV too low, and that of an oxide of Al and Ti 1.5 eV too high. So a change in the barrier for electrons between insulators was no better than predicting none.", "caveats": ["By our own rule, a cell is partly crystallised if its cations' strongest Bragg peak is over half a perfect crystal's. Glassy ones have 0.15 to 0.4 of it, and some lie between.", "The hybrid's gaps of these glasses can miss those of real films by about 2 eV either way. Silica's is 9.9 eV against a measured 8.9 (Afanas'ev and Stesmans, 2000), and MgO's barriers on GaN are 2.3 eV for holes and 0.1 for electrons, against a measured 1.2 and 2.8 (Supardan and colleagues, 2019)."], "quench_ps": 13.8, "partly_crystallised": false, "strongest_bragg_peak_of_the_cations": 0.263, "barriers_ev": {"electrons": -0.311, "holes": 2.143}, "r2scan_gap_at_one_k_point_ev": 1.766, "largest_force_left_ev_angstrom": 0.112, "structure_from_learned_potential": {"lattice_angstrom": [[9.228, 5.328, 0.0], [-9.228, 5.328, 0.0], [0.0, 0.0, 43.169]], "sites_fractional": [["Si", 0.999, 0.5025, 0.6346], ["Si", 0.1606, 0.8327, 0.6368], ["Si", 0.9971, 0.0002, 0.6336], ["Si", 0.1699, 0.3371, 0.6359], ["Si", 0.3424, 0.6727, 0.6375], ["Si", 0.3301, 0.1679, 0.6353], ["Si", 0.4974, 0.4989, 0.6333], ["Si", 0.6674, 0.836, 0.6327], ["Si", 0.4991, 0.0059, 0.6359], ["Si", 0.663, 0.3325, 0.6351], ["Si", 0.8299, 0.6645, 0.6341], ["Si", 0.8334, 0.1691, 0.6341], ["C", 0.1704, 0.6701, 0.6223], ["C", 0.3289, 0.9997, 0.6215], ["C", 0.1649, 0.1678, 0.6205], ["C", 0.3333, 0.5036, 0.6204], ["C", 0.5012, 0.8393, 0.6206], ["C", 0.4968, 0.3317, 0.6196], ["C", 0.6647, 0.6667, 0.6197], ["C", 0.8336, 0.0026, 0.6191], ["C", 0.6664, 0.1685, 0.6203], ["C", 0.8306, 0.4987, 0.6198], ["C", 0.9968, 0.8327, 0.6202], ["C", 0.0017, 0.3359, 0.6212], ["Si", 0.168, 0.6677, 0.5775], ["Si", 0.3322, 0.9996, 0.5772], ["Si", 0.1667, 0.1671, 0.5766], ["Si", 0.333, 0.5009, 0.5767], ["Si", 0.4996, 0.8344, 0.5768], ["Si", 0.4992, 0.3326, 0.5763], ["Si", 0.6663, 0.6664, 0.5762], ["Si", 0.8334, 0.0005, 0.5759], ["Si", 0.6664, 0.1669, 0.5766], ["Si", 0.8326, 0.4994, 0.5764], ["Si", 0.9996, 0.833, 0.5765], ["Si", 0.0006, 0.3339, 0.5769], ["C", 0.1667, 0.5, 0.562], ["C", 0.3333, 0.8333, 0.562], ["C", 0.1667, 1.0, 0.562], ["C", 0.3333, 0.3333, 0.562], ["C", 0.5, 0.6667, 0.562], ["C", 0.5, 0.1667, 0.562], ["C", 0.6667, 0.5, 0.562], ["C", 0.8333, 0.8333, 0.562], ["C", 0.6667, 1.0, 0.562], ["C", 0.8333, 0.3333, 0.562], ["C", 0.0, 0.6667, 0.562], ["C", 0.0, 0.1667, 0.562], ["Si", 0.1667, 0.5, 0.5182], ["Si", 0.3333, 0.8333, 0.5182], ["Si", 0.1667, 1.0, 0.5182], ["Si", 0.3333, 0.3333, 0.5182], ["Si", 0.5, 0.6667, 0.5182], ["Si", 0.5, 0.1667, 0.5182], ["Si", 0.6667, 0.5, 0.5182], ["Si", 0.8333, 0.8333, 0.5182], ["Si", 0.6667, 1.0, 0.5182], ["Si", 0.8333, 0.3333, 0.5182], ["Si", 0.0, 0.6667, 0.5182], ["Si", 0.0, 0.1667, 0.5182], ["C", 0.1667, 0.6667, 0.5036], ["C", 0.3333, 0.0, 0.5036], ["C", 0.1667, 0.1667, 0.5036], ["C", 0.3333, 0.5, 0.5036], ["C", 0.5, 0.8333, 0.5036], ["C", 0.5, 0.3333, 0.5036], ["C", 0.6667, 0.6667, 0.5036], ["C", 0.8333, 0.0, 0.5036], ["C", 0.6667, 0.1667, 0.5036], ["C", 0.8333, 0.5, 0.5036], ["C", 0.0, 0.8333, 0.5036], ["C", 0.0, 0.3333, 0.5036], ["Si", 0.1667, 0.6667, 0.4598], ["Si", 0.3333, 0.0, 0.4598], ["Si", 0.1667, 0.1667, 0.4598], ["Si", 0.3333, 0.5, 0.4598], ["Si", 0.5, 0.8333, 0.4598], ["Si", 0.5, 0.3333, 0.4598], ["Si", 0.6667, 0.6667, 0.4598], ["Si", 0.8333, 0.0, 0.4598], ["Si", 0.6667, 0.1667, 0.4598], ["Si", 0.8333, 0.5, 0.4598], ["Si", 0.0, 0.8333, 0.4598], ["Si", 0.0, 0.3333, 0.4598], ["C", 1.0, 0.5, 0.4454], ["C", 0.1667, 0.8333, 0.4454], ["C", 0.0, 0.0, 0.4454], ["C", 0.1667, 0.3333, 0.4454], ["C", 0.3333, 0.6667, 0.4454], ["C", 0.3333, 0.1667, 0.4454], ["C", 0.5, 0.5, 0.4454], ["C", 0.6667, 0.8333, 0.4454], ["C", 0.5, 1.0, 0.4454], ["C", 0.6667, 0.3333, 0.4454], ["C", 0.8333, 0.6667, 0.4454], ["C", 0.8333, 0.1667, 0.4454], ["Si", 1.0, 0.5, 0.4015], ["Si", 0.1667, 0.8333, 0.4015], ["Si", 0.0, 0.0, 0.4015], ["Si", 0.1667, 0.3333, 0.4015], ["Si", 0.3333, 0.6667, 0.4015], ["Si", 0.3333, 0.1667, 0.4015], ["Si", 0.5, 0.5, 0.4015], ["Si", 0.6667, 0.8333, 0.4015], ["Si", 0.5, 1.0, 0.4015], ["Si", 0.6667, 0.3333, 0.4015], ["Si", 0.8333, 0.6667, 0.4015], ["Si", 0.8333, 0.1667, 0.4015], ["C", 0.1667, 0.6667, 0.3869], ["C", 0.3333, 0.0, 0.3869], ["C", 0.1667, 0.1667, 0.3869], ["C", 0.3333, 0.5, 0.3869], ["C", 0.5, 0.8333, 0.3869], ["C", 0.5, 0.3333, 0.3869], ["C", 0.6667, 0.6667, 0.3869], ["C", 0.8333, 0.0, 0.3869], ["C", 0.6667, 0.1667, 0.3869], ["C", 0.8333, 0.5, 0.3869], ["C", 0.0, 0.8333, 0.3869], ["C", 0.0, 0.3333, 0.3869], ["H", 0.1667, 0.6667, 0.3621], ["H", 0.3333, 0.0, 0.3621], ["H", 0.1667, 0.1667, 0.3621], ["H", 0.3333, 0.5, 0.3621], ["H", 0.5, 0.8333, 0.3621], ["H", 0.5, 0.3333, 0.3621], ["H", 0.6667, 0.6667, 0.3621], ["H", 0.8333, 0.0, 0.3621], ["H", 0.6667, 0.1667, 0.3621], ["H", 0.8333, 0.5, 0.3621], ["H", 0.0, 0.8333, 0.3621], ["H", 0.0, 0.3333, 0.3621], ["Si", 0.9994, 0.5021, 0.9988], ["Si", 0.1682, 0.8351, 0.0004], ["Si", 0.0017, 0.005, 0.9994], ["Si", 0.1694, 0.3355, 0.9994], ["Si", 0.3311, 0.6652, 0.9999], ["Si", 0.3324, 0.1658, 0.0009], ["Si", 0.4975, 0.5005, 0.9999], ["Si", 0.67, 0.8335, 0.9998], ["Si", 0.4999, 0.0023, 0.0006], ["Si", 0.6703, 0.3341, 0.998], ["Si", 0.8324, 0.6639, 0.9985], ["Si", 0.8289, 0.1642, 0.9992], ["C", 0.166, 0.667, 0.0144], ["C", 0.3332, 0.0003, 0.0154], ["C", 0.1666, 0.1686, 0.0149], ["C", 0.3327, 0.5004, 0.015], ["C", 0.5008, 0.8331, 0.0133], ["C", 0.502, 0.3345, 0.0131], ["C", 0.6671, 0.6658, 0.0141], ["C", 0.8339, 0.0008, 0.0145], ["C", 0.667, 0.1685, 0.0147], ["C", 0.8333, 0.5004, 0.0141], ["C", 0.9984, 0.8342, 0.0129], ["C", 0.9995, 0.3333, 0.0126], ["Si", 0.1664, 0.6665, 0.0581], ["Si", 0.3333, 0.0, 0.0586], ["Si", 0.1664, 0.1671, 0.0584], ["Si", 0.3331, 0.4998, 0.0584], ["Si", 0.5002, 0.8332, 0.0578], ["Si", 0.5009, 0.3337, 0.0577], ["Si", 0.6669, 0.6664, 0.058], ["Si", 0.8335, 0.0002, 0.0582], ["Si", 0.667, 0.1675, 0.0582], ["Si", 0.8331, 0.4999, 0.0579], ["Si", 0.9993, 0.8333, 0.0577], ["Si", 0.9998, 0.3333, 0.0575], ["C", 0.1667, 0.5, 0.0728], ["C", 0.3333, 0.8333, 0.0728], ["C", 0.1667, 1.0, 0.0728], ["C", 0.3333, 0.3333, 0.0728], ["C", 0.5, 0.6667, 0.0728], ["C", 0.5, 0.1667, 0.0728], ["C", 0.6667, 0.5, 0.0728], ["C", 0.8333, 0.8333, 0.0728], ["C", 0.6667, 1.0, 0.0728], ["C", 0.8333, 0.3333, 0.0728], ["C", 0.0, 0.6667, 0.0728], ["C", 0.0, 0.1667, 0.0728], ["Si", 0.1667, 0.5, 0.1167], ["Si", 0.3333, 0.8333, 0.1167], ["Si", 0.1667, 1.0, 0.1167], ["Si", 0.3333, 0.3333, 0.1167], ["Si", 0.5, 0.6667, 0.1167], ["Si", 0.5, 0.1667, 0.1167], ["Si", 0.6667, 0.5, 0.1167], ["Si", 0.8333, 0.8333, 0.1167], ["Si", 0.6667, 1.0, 0.1167], ["Si", 0.8333, 0.3333, 0.1167], ["Si", 0.0, 0.6667, 0.1167], ["Si", 0.0, 0.1667, 0.1167], ["C", 0.1667, 0.6667, 0.1313], ["C", 0.3333, 0.0, 0.1313], ["C", 0.1667, 0.1667, 0.1313], ["C", 0.3333, 0.5, 0.1313], ["C", 0.5, 0.8333, 0.1313], ["C", 0.5, 0.3333, 0.1313], ["C", 0.6667, 0.6667, 0.1313], ["C", 0.8333, 0.0, 0.1313], ["C", 0.6667, 0.1667, 0.1313], ["C", 0.8333, 0.5, 0.1313], ["C", 0.0, 0.8333, 0.1313], ["C", 0.0, 0.3333, 0.1313], ["Si", 0.1667, 0.6667, 0.175], ["Si", 0.3333, 0.0, 0.175], ["Si", 0.1667, 0.1667, 0.175], ["Si", 0.3333, 0.5, 0.175], ["Si", 0.5, 0.8333, 0.175], ["Si", 0.5, 0.3333, 0.175], ["Si", 0.6667, 0.6667, 0.175], ["Si", 0.8333, 0.0, 0.175], ["Si", 0.6667, 0.1667, 0.175], ["Si", 0.8333, 0.5, 0.175], ["Si", 0.0, 0.8333, 0.175], ["Si", 0.0, 0.3333, 0.175], ["C", 1.0, 0.5, 0.1894], ["C", 0.1667, 0.8333, 0.1894], ["C", 0.0, 0.0, 0.1894], ["C", 0.1667, 0.3333, 0.1894], ["C", 0.3333, 0.6667, 0.1894], ["C", 0.3333, 0.1667, 0.1894], ["C", 0.5, 0.5, 0.1894], ["C", 0.6667, 0.8333, 0.1894], ["C", 0.5, 1.0, 0.1894], ["C", 0.6667, 0.3333, 0.1894], ["C", 0.8333, 0.6667, 0.1894], ["C", 0.8333, 0.1667, 0.1894], ["Si", 1.0, 0.5, 0.2333], ["Si", 0.1667, 0.8333, 0.2333], ["Si", 0.0, 0.0, 0.2333], ["Si", 0.1667, 0.3333, 0.2333], ["Si", 0.3333, 0.6667, 0.2333], ["Si", 0.3333, 0.1667, 0.2333], ["Si", 0.5, 0.5, 0.2333], ["Si", 0.6667, 0.8333, 0.2333], ["Si", 0.5, 1.0, 0.2333], ["Si", 0.6667, 0.3333, 0.2333], ["Si", 0.8333, 0.6667, 0.2333], ["Si", 0.8333, 0.1667, 0.2333], ["C", 0.1667, 0.6667, 0.2479], ["C", 0.3333, 0.0, 0.2479], ["C", 0.1667, 0.1667, 0.2479], ["C", 0.3333, 0.5, 0.2479], ["C", 0.5, 0.8333, 0.2479], ["C", 0.5, 0.3333, 0.2479], ["C", 0.6667, 0.6667, 0.2479], ["C", 0.8333, 0.0, 0.2479], ["C", 0.6667, 0.1667, 0.2479], ["C", 0.8333, 0.5, 0.2479], ["C", 0.0, 0.8333, 0.2479], ["C", 0.0, 0.3333, 0.2479], ["H", 0.1667, 0.6667, 0.2727], ["H", 0.3333, 0.0, 0.2727], ["H", 0.1667, 0.1667, 0.2727], ["H", 0.3333, 0.5, 0.2727], ["H", 0.5, 0.8333, 0.2727], ["H", 0.5, 0.3333, 0.2727], ["H", 0.6667, 0.6667, 0.2727], ["H", 0.8333, 0.0, 0.2727], ["H", 0.6667, 0.1667, 0.2727], ["H", 0.8333, 0.5, 0.2727], ["H", 0.0, 0.8333, 0.2727], ["H", 0.0, 0.3333, 0.2727], ["O", 0.3179, 0.1595, 0.9635], ["Ti", 0.4894, 0.1649, 0.7004], ["O", 0.0387, 0.2269, 0.7839], ["Zr", 0.6535, 0.6493, 0.9323], ["O", 0.9978, 0.8023, 0.7283], ["O", 0.1062, 0.5895, 0.8273], ["O", 0.8181, 0.3042, 0.9096], ["Ti", 0.0048, 0.6461, 0.7006], ["O", 0.4973, 0.0305, 0.6736], ["O", 0.3963, 0.9235, 0.9052], ["O", 0.821, 0.6497, 0.672], ["O", 0.7315, 0.9949, 0.7906], ["O", 0.6632, 0.9968, 0.9079], ["O", 0.981, 0.7642, 0.849], ["Ti", 0.3294, 0.3582, 0.703], ["O", 0.686, 0.7372, 0.8143], ["O", 0.6266, 0.6647, 0.7175], ["O", 0.3314, 0.3638, 0.9062], ["Ti", 0.1119, 0.704, 0.8604], ["O", 0.662, 0.9541, 0.7201], ["O", 0.1882, 0.3426, 0.9609], ["O", 0.9268, 0.5111, 0.8736], ["O", 0.6439, 0.4904, 0.8447], ["Ti", 0.5245, 0.7598, 0.7078], ["O", 0.3236, 0.1686, 0.674], ["O", 0.0857, 0.7124, 0.9052], ["Ti", 0.3634, 0.0534, 0.7668], ["O", 0.8192, 0.647, 0.9597], ["O", 0.41, 0.7449, 0.7397], ["Zr", 0.1981, 0.1778, 0.9312], ["O", 0.1303, 0.8274, 0.6747], ["O", 0.4219, 0.7452, 0.8047], ["O", 0.6043, 0.2359, 0.8606], ["O", 0.1663, 0.0047, 0.9072], ["O", 0.3109, 0.0291, 0.7228], ["O", 0.6834, 0.5097, 0.9059], ["O", 0.6914, 0.8326, 0.9616], ["Zr", 0.9843, 0.3974, 0.7975], ["Ti", 0.8134, 0.0078, 0.6949], ["O", 0.8413, 0.2732, 0.7611], ["O", 0.6861, 0.3329, 0.9597], ["O", 0.247, 0.1176, 0.7862], ["O", 0.3169, 0.6466, 0.9622], ["Ti", 0.4456, 0.0673, 0.8402], ["O", 0.7463, 0.593, 0.7752], ["O", 0.8826, 0.2915, 0.8402], ["O", 0.5346, 0.9599, 0.8486], ["O", 0.9564, 0.9973, 0.8462], ["Ti", 0.7727, 0.3855, 0.8469], ["Zr", 0.282, 0.3402, 0.7739], ["O", 0.383, 0.6897, 0.6746], ["Zr", 0.1151, 0.0028, 0.7092], ["Ti", 0.9404, 0.7131, 0.7681], ["O", 0.987, 0.9987, 0.672], ["Ti", 0.2806, 0.5742, 0.8304], ["O", 0.0064, 0.1666, 0.906], ["O", 0.4919, 0.101, 0.8007], ["O", 0.4964, 0.4906, 0.6712], ["O", 0.1517, 0.4861, 0.9092], ["Zr", 0.6895, 0.3716, 0.7602], ["O", 0.163, 0.3939, 0.8473], ["O", 0.4791, 0.6679, 0.912], ["Ti", 0.5948, 0.5367, 0.8072], ["O", 0.6797, 0.8444, 0.6706], ["O", 0.4999, 0.0139, 0.9633], ["O", 0.8081, 0.1423, 0.9614], ["O", 0.202, 0.5047, 0.783], ["O", 0.2141, 0.2055, 0.7293], ["O", 0.2486, 0.9013, 0.8428], ["O", 0.1743, 0.841, 0.9629], ["O", 0.9916, 0.509, 0.9612], ["O", 0.0117, 0.59, 0.7738], ["Ti", 0.8654, 0.1108, 0.7636], ["O", 0.9352, 0.0428, 0.7293], ["O", 0.3426, 0.4667, 0.7357], ["O", 0.9934, 0.5157, 0.672], ["O", 0.5575, 0.1678, 0.7412], ["O", 0.2639, 0.8612, 0.7723], ["Zr", 0.1265, 0.9917, 0.8277], ["O", 0.1926, 0.343, 0.6734], ["Ti", 0.4907, 0.8303, 0.8868], ["Zr", 0.478, 0.3341, 0.8799], ["O", 0.3994, 0.4855, 0.8124], ["O", 0.0034, 0.8654, 0.7924], ["O", 0.1427, 0.6447, 0.7229], ["O", 0.8048, 0.8249, 0.9051], ["O", 0.5037, 0.3692, 0.7785], ["Zr", 0.8739, 0.5059, 0.9254], ["O", 0.5123, 0.3565, 0.7171], ["O", 0.4745, 0.2082, 0.9119], ["O", 0.0061, 0.0276, 0.961], ["O", 0.7805, 0.4013, 0.8047], ["O", 0.6171, 0.7991, 0.8609], ["Zr", 0.8135, 0.8011, 0.8576], ["O", 0.492, 0.5129, 0.9617], ["O", 0.8353, 0.1603, 0.6721], ["O", 0.8077, 0.5111, 0.7233], ["Ti", 0.6615, 0.5319, 0.6998], ["Zr", 0.0075, 0.3303, 0.8813], ["Ti", 0.3032, 0.518, 0.9325], ["O", 0.3109, 0.6947, 0.8648], ["Ti", 0.5965, 0.8617, 0.8189], ["O", 0.6422, 0.3241, 0.6727], ["Zr", 0.8345, 0.0087, 0.9309], ["Ti", 0.2426, 0.6847, 0.76], ["O", 0.3376, 0.1747, 0.8493], ["Zr", 0.6101, 0.1461, 0.9289], ["Ti", 0.221, 0.8827, 0.9227]]}, "structure_after_r2scan": {"lattice_angstrom": [[9.228, 5.328, 0.0], [-9.228, 5.328, 0.0], [0.0, 0.0, 43.169]], "sites_fractional": [["Si", 0.9987, 0.501, 0.6346], ["Si", 0.1607, 0.8317, 0.6366], ["Si", 0.9973, 0.9994, 0.6336], ["Si", 0.1698, 0.3361, 0.636], ["Si", 0.3425, 0.6715, 0.6376], ["Si", 0.3304, 0.1669, 0.6352], ["Si", 0.4973, 0.4978, 0.6334], ["Si", 0.6677, 0.8349, 0.6329], ["Si", 0.4996, 0.0047, 0.6358], ["Si", 0.6632, 0.3317, 0.6351], ["Si", 0.8301, 0.6636, 0.6341], ["Si", 0.8332, 0.1679, 0.6344], ["C", 0.1703, 0.669, 0.6225], ["C", 0.3294, 0.9989, 0.6217], ["C", 0.1651, 0.1671, 0.6207], ["C", 0.3333, 0.5026, 0.6205], ["C", 0.5015, 0.8384, 0.6208], ["C", 0.4971, 0.3312, 0.6198], ["C", 0.6647, 0.6657, 0.6199], ["C", 0.8336, 0.0017, 0.6193], ["C", 0.6667, 0.1678, 0.6205], ["C", 0.8309, 0.498, 0.6199], ["C", 0.9969, 0.832, 0.6203], ["C", 0.0016, 0.3347, 0.6214], ["Si", 0.1681, 0.6675, 0.5775], ["Si", 0.3323, 0.9994, 0.5772], ["Si", 0.1667, 0.1669, 0.5767], ["Si", 0.333, 0.5007, 0.5768], ["Si", 0.4997, 0.8343, 0.5768], ["Si", 0.4992, 0.3325, 0.5764], ["Si", 0.6663, 0.6662, 0.5762], ["Si", 0.8334, 0.0004, 0.576], ["Si", 0.6666, 0.1668, 0.5767], ["Si", 0.8325, 0.4992, 0.5765], ["Si", 0.9995, 0.8329, 0.5765], ["Si", 0.0005, 0.3337, 0.577], ["C", 0.1667, 0.5, 0.562], ["C", 0.3333, 0.8333, 0.562], ["C", 0.1667, 1.0, 0.562], ["C", 0.3333, 0.3333, 0.562], ["C", 0.5, 0.6667, 0.562], ["C", 0.5, 0.1667, 0.562], ["C", 0.6667, 0.5, 0.562], ["C", 0.8333, 0.8333, 0.562], ["C", 0.6667, 1.0, 0.562], ["C", 0.8333, 0.3333, 0.562], ["C", 0.0, 0.6667, 0.562], ["C", 0.0, 0.1667, 0.562], ["Si", 0.1667, 0.5, 0.5182], ["Si", 0.3333, 0.8333, 0.5182], ["Si", 0.1667, 1.0, 0.5182], ["Si", 0.3333, 0.3333, 0.5182], ["Si", 0.5, 0.6667, 0.5182], ["Si", 0.5, 0.1667, 0.5182], ["Si", 0.6667, 0.5, 0.5182], ["Si", 0.8333, 0.8333, 0.5182], ["Si", 0.6667, 1.0, 0.5182], ["Si", 0.8333, 0.3333, 0.5182], ["Si", 0.0, 0.6667, 0.5182], ["Si", 0.0, 0.1667, 0.5182], ["C", 0.1667, 0.6667, 0.5036], ["C", 0.3333, 0.0, 0.5036], ["C", 0.1667, 0.1667, 0.5036], ["C", 0.3333, 0.5, 0.5036], ["C", 0.5, 0.8333, 0.5036], ["C", 0.5, 0.3333, 0.5036], ["C", 0.6667, 0.6667, 0.5036], ["C", 0.8333, 0.0, 0.5036], ["C", 0.6667, 0.1667, 0.5036], ["C", 0.8333, 0.5, 0.5036], ["C", 0.0, 0.8333, 0.5036], ["C", 0.0, 0.3333, 0.5036], ["Si", 0.1667, 0.6667, 0.4598], ["Si", 0.3333, 0.0, 0.4598], ["Si", 0.1667, 0.1667, 0.4598], ["Si", 0.3333, 0.5, 0.4598], ["Si", 0.5, 0.8333, 0.4598], ["Si", 0.5, 0.3333, 0.4598], ["Si", 0.6667, 0.6667, 0.4598], ["Si", 0.8333, 0.0, 0.4598], ["Si", 0.6667, 0.1667, 0.4598], ["Si", 0.8333, 0.5, 0.4598], ["Si", 0.0, 0.8333, 0.4598], ["Si", 0.0, 0.3333, 0.4598], ["C", 1.0, 0.5, 0.4454], ["C", 0.1667, 0.8333, 0.4454], ["C", 0.0, 0.0, 0.4454], ["C", 0.1667, 0.3333, 0.4454], ["C", 0.3333, 0.6667, 0.4454], ["C", 0.3333, 0.1667, 0.4454], ["C", 0.5, 0.5, 0.4454], ["C", 0.6667, 0.8333, 0.4454], ["C", 0.5, 1.0, 0.4454], ["C", 0.6667, 0.3333, 0.4454], ["C", 0.8333, 0.6667, 0.4454], ["C", 0.8333, 0.1667, 0.4454], ["Si", 1.0, 0.5, 0.4015], ["Si", 0.1667, 0.8333, 0.4015], ["Si", 0.0, 0.0, 0.4015], ["Si", 0.1667, 0.3333, 0.4015], ["Si", 0.3333, 0.6667, 0.4015], ["Si", 0.3333, 0.1667, 0.4015], ["Si", 0.5, 0.5, 0.4015], ["Si", 0.6667, 0.8333, 0.4015], ["Si", 0.5, 1.0, 0.4015], ["Si", 0.6667, 0.3333, 0.4015], ["Si", 0.8333, 0.6667, 0.4015], ["Si", 0.8333, 0.1667, 0.4015], ["C", 0.1667, 0.6667, 0.3869], ["C", 0.3333, 0.0, 0.3869], ["C", 0.1667, 0.1667, 0.3869], ["C", 0.3333, 0.5, 0.3869], ["C", 0.5, 0.8333, 0.3869], ["C", 0.5, 0.3333, 0.3869], ["C", 0.6667, 0.6667, 0.3869], ["C", 0.8333, 0.0, 0.3869], ["C", 0.6667, 0.1667, 0.3869], ["C", 0.8333, 0.5, 0.3869], ["C", 0.0, 0.8333, 0.3869], ["C", 0.0, 0.3333, 0.3869], ["H", 0.1667, 0.6667, 0.3621], ["H", 0.3333, 0.0, 0.3621], ["H", 0.1667, 0.1667, 0.3621], ["H", 0.3333, 0.5, 0.3621], ["H", 0.5, 0.8333, 0.3621], ["H", 0.5, 0.3333, 0.3621], ["H", 0.6667, 0.6667, 0.3621], ["H", 0.8333, 0.0, 0.3621], ["H", 0.6667, 0.1667, 0.3621], ["H", 0.8333, 0.5, 0.3621], ["H", 0.0, 0.8333, 0.3621], ["H", 0.0, 0.3333, 0.3621], ["Si", 0.9996, 0.5012, 0.9992], ["Si", 0.1682, 0.834, 0.0008], ["Si", 0.0019, 0.0039, 0.9997], ["Si", 0.1698, 0.3345, 0.9996], ["Si", 0.331, 0.664, 0.0001], ["Si", 0.3324, 0.1649, 0.001], ["Si", 0.4975, 0.4998, 0.0002], ["Si", 0.6703, 0.8322, 0.0001], ["Si", 0.4997, 0.0013, 0.0008], ["Si", 0.6705, 0.3328, 0.9984], ["Si", 0.8324, 0.6625, 0.9989], ["Si", 0.8288, 0.1626, 0.9996], ["C", 0.1663, 0.6663, 0.0145], ["C", 0.3331, 0.9995, 0.0155], ["C", 0.167, 0.1677, 0.015], ["C", 0.3328, 0.4996, 0.0152], ["C", 0.501, 0.8322, 0.0132], ["C", 0.5021, 0.3337, 0.0131], ["C", 0.6671, 0.6647, 0.0143], ["C", 0.8341, 0.9997, 0.0146], ["C", 0.667, 0.1672, 0.0149], ["C", 0.8336, 0.4993, 0.0144], ["C", 0.9986, 0.8333, 0.013], ["C", 0.9996, 0.3321, 0.0125], ["Si", 0.1664, 0.6664, 0.0582], ["Si", 0.3333, 0.9999, 0.0586], ["Si", 0.1664, 0.1669, 0.0584], ["Si", 0.333, 0.4997, 0.0585], ["Si", 0.5002, 0.8329, 0.0578], ["Si", 0.5008, 0.3335, 0.0577], ["Si", 0.6669, 0.6662, 0.0581], ["Si", 0.8335, 0.0, 0.0582], ["Si", 0.6669, 0.1672, 0.0583], ["Si", 0.833, 0.4997, 0.058], ["Si", 0.9992, 0.8331, 0.0577], ["Si", 0.9998, 0.333, 0.0575], ["C", 0.1667, 0.5, 0.0728], ["C", 0.3333, 0.8333, 0.0728], ["C", 0.1667, 1.0, 0.0728], ["C", 0.3333, 0.3333, 0.0728], ["C", 0.5, 0.6667, 0.0728], ["C", 0.5, 0.1667, 0.0728], ["C", 0.6667, 0.5, 0.0728], ["C", 0.8333, 0.8333, 0.0728], ["C", 0.6667, 1.0, 0.0728], ["C", 0.8333, 0.3333, 0.0728], ["C", 0.0, 0.6667, 0.0728], ["C", 0.0, 0.1667, 0.0728], ["Si", 0.1667, 0.5, 0.1167], ["Si", 0.3333, 0.8333, 0.1167], ["Si", 0.1667, 1.0, 0.1167], ["Si", 0.3333, 0.3333, 0.1167], ["Si", 0.5, 0.6667, 0.1167], ["Si", 0.5, 0.1667, 0.1167], ["Si", 0.6667, 0.5, 0.1167], ["Si", 0.8333, 0.8333, 0.1167], ["Si", 0.6667, 1.0, 0.1167], ["Si", 0.8333, 0.3333, 0.1167], ["Si", 0.0, 0.6667, 0.1167], ["Si", 0.0, 0.1667, 0.1167], ["C", 0.1667, 0.6667, 0.1313], ["C", 0.3333, 0.0, 0.1313], ["C", 0.1667, 0.1667, 0.1313], ["C", 0.3333, 0.5, 0.1313], ["C", 0.5, 0.8333, 0.1313], ["C", 0.5, 0.3333, 0.1313], ["C", 0.6667, 0.6667, 0.1313], ["C", 0.8333, 0.0, 0.1313], ["C", 0.6667, 0.1667, 0.1313], ["C", 0.8333, 0.5, 0.1313], ["C", 0.0, 0.8333, 0.1313], ["C", 0.0, 0.3333, 0.1313], ["Si", 0.1667, 0.6667, 0.175], ["Si", 0.3333, 0.0, 0.175], ["Si", 0.1667, 0.1667, 0.175], ["Si", 0.3333, 0.5, 0.175], ["Si", 0.5, 0.8333, 0.175], ["Si", 0.5, 0.3333, 0.175], ["Si", 0.6667, 0.6667, 0.175], ["Si", 0.8333, 0.0, 0.175], ["Si", 0.6667, 0.1667, 0.175], ["Si", 0.8333, 0.5, 0.175], ["Si", 0.0, 0.8333, 0.175], ["Si", 0.0, 0.3333, 0.175], ["C", 1.0, 0.5, 0.1894], ["C", 0.1667, 0.8333, 0.1894], ["C", 0.0, 0.0, 0.1894], ["C", 0.1667, 0.3333, 0.1894], ["C", 0.3333, 0.6667, 0.1894], ["C", 0.3333, 0.1667, 0.1894], ["C", 0.5, 0.5, 0.1894], ["C", 0.6667, 0.8333, 0.1894], ["C", 0.5, 1.0, 0.1894], ["C", 0.6667, 0.3333, 0.1894], ["C", 0.8333, 0.6667, 0.1894], ["C", 0.8333, 0.1667, 0.1894], ["Si", 1.0, 0.5, 0.2333], ["Si", 0.1667, 0.8333, 0.2333], ["Si", 0.0, 0.0, 0.2333], ["Si", 0.1667, 0.3333, 0.2333], ["Si", 0.3333, 0.6667, 0.2333], ["Si", 0.3333, 0.1667, 0.2333], ["Si", 0.5, 0.5, 0.2333], ["Si", 0.6667, 0.8333, 0.2333], ["Si", 0.5, 1.0, 0.2333], ["Si", 0.6667, 0.3333, 0.2333], ["Si", 0.8333, 0.6667, 0.2333], ["Si", 0.8333, 0.1667, 0.2333], ["C", 0.1667, 0.6667, 0.2479], ["C", 0.3333, 0.0, 0.2479], ["C", 0.1667, 0.1667, 0.2479], ["C", 0.3333, 0.5, 0.2479], ["C", 0.5, 0.8333, 0.2479], ["C", 0.5, 0.3333, 0.2479], ["C", 0.6667, 0.6667, 0.2479], ["C", 0.8333, 0.0, 0.2479], ["C", 0.6667, 0.1667, 0.2479], ["C", 0.8333, 0.5, 0.2479], ["C", 0.0, 0.8333, 0.2479], ["C", 0.0, 0.3333, 0.2479], ["H", 0.1667, 0.6667, 0.2727], ["H", 0.3333, 0.0, 0.2727], ["H", 0.1667, 0.1667, 0.2727], ["H", 0.3333, 0.5, 0.2727], ["H", 0.5, 0.8333, 0.2727], ["H", 0.5, 0.3333, 0.2727], ["H", 0.6667, 0.6667, 0.2727], ["H", 0.8333, 0.0, 0.2727], ["H", 0.6667, 0.1667, 0.2727], ["H", 0.8333, 0.5, 0.2727], ["H", 0.0, 0.8333, 0.2727], ["H", 0.0, 0.3333, 0.2727], ["O", 0.3188, 0.1587, 0.9636], ["Ti", 0.4898, 0.1614, 0.7], ["O", 0.0406, 0.2227, 0.7839], ["Zr", 0.6552, 0.6459, 0.9327], ["O", 0.9988, 0.8008, 0.7281], ["O", 0.1071, 0.5836, 0.8274], ["O", 0.8231, 0.3021, 0.9105], ["Ti", 0.0046, 0.6445, 0.6998], ["O", 0.4981, 0.0272, 0.6737], ["O", 0.3929, 0.9113, 0.9061], ["O", 0.8221, 0.6489, 0.6722], ["O", 0.7372, 0.9917, 0.7911], ["O", 0.6626, 0.9925, 0.9085], ["O", 0.9838, 0.7581, 0.8493], ["Ti", 0.3288, 0.3542, 0.7024], ["O", 0.6881, 0.731, 0.8155], ["O", 0.6264, 0.6608, 0.7177], ["O", 0.3364, 0.3608, 0.907], ["Ti", 0.1135, 0.6979, 0.8606], ["O", 0.663, 0.9491, 0.7205], ["O", 0.1908, 0.3408, 0.9612], ["O", 0.9298, 0.5038, 0.8736], ["O", 0.6433, 0.4832, 0.8446], ["Ti", 0.525, 0.7567, 0.7074], ["O", 0.3249, 0.1673, 0.6742], ["O", 0.0838, 0.7071, 0.9055], ["Ti", 0.3656, 0.0484, 0.7665], ["O", 0.8185, 0.6436, 0.9603], ["O", 0.4102, 0.7386, 0.7398], ["Zr", 0.1981, 0.1745, 0.9315], ["O", 0.1316, 0.8257, 0.6747], ["O", 0.4276, 0.74, 0.8058], ["O", 0.6087, 0.2319, 0.8605], ["O", 0.1683, 0.0012, 0.9077], ["O", 0.3123, 0.0256, 0.7227], ["O", 0.6854, 0.5067, 0.9063], ["O", 0.6932, 0.8298, 0.9619], ["Zr", 0.9853, 0.3928, 0.7969], ["Ti", 0.8145, 0.0066, 0.6948], ["O", 0.8415, 0.2673, 0.7609], ["O", 0.6878, 0.3307, 0.9602], ["O", 0.2491, 0.1116, 0.7861], ["O", 0.3166, 0.6436, 0.9624], ["Ti", 0.4488, 0.0633, 0.8403], ["O", 0.7466, 0.5873, 0.7755], ["O", 0.887, 0.2886, 0.8397], ["O", 0.5354, 0.9545, 0.8491], ["O", 0.9608, 0.9914, 0.8469], ["Ti", 0.7759, 0.3811, 0.8463], ["Zr", 0.2838, 0.3345, 0.7733], ["O", 0.3832, 0.6868, 0.6748], ["Zr", 0.1167, 0.9992, 0.7086], ["Ti", 0.9399, 0.7087, 0.7677], ["O", 0.988, 0.9978, 0.6722], ["Ti", 0.2813, 0.569, 0.8303], ["O", 0.0075, 0.1645, 0.9068], ["O", 0.4932, 0.0957, 0.8007], ["O", 0.4957, 0.4883, 0.6714], ["O", 0.1531, 0.4811, 0.9097], ["Zr", 0.6909, 0.3673, 0.7595], ["O", 0.1687, 0.3908, 0.8482], ["O", 0.4808, 0.6653, 0.9122], ["Ti", 0.5944, 0.5313, 0.8072], ["O", 0.6814, 0.8424, 0.6709], ["O", 0.4989, 0.0137, 0.9635], ["O", 0.8058, 0.1377, 0.9617], ["O", 0.2032, 0.5018, 0.7827], ["O", 0.2151, 0.2011, 0.7292], ["O", 0.2513, 0.8967, 0.8437], ["O", 0.173, 0.8383, 0.9632], ["O", 0.993, 0.5088, 0.9615], ["O", 0.0114, 0.5864, 0.7738], ["Ti", 0.8682, 0.107, 0.7635], ["O", 0.9362, 0.0392, 0.7294], ["O", 0.344, 0.4615, 0.7356], ["O", 0.992, 0.5116, 0.6721], ["O", 0.559, 0.1637, 0.7406], ["O", 0.2671, 0.8564, 0.7726], ["Zr", 0.1296, 0.9861, 0.8278], ["O", 0.1913, 0.3405, 0.6736], ["Ti", 0.4917, 0.8262, 0.8871], ["Zr", 0.4805, 0.3295, 0.88], ["O", 0.3987, 0.478, 0.8119], ["O", 0.0045, 0.8583, 0.7928], ["O", 0.1413, 0.6423, 0.7226], ["O", 0.8077, 0.8219, 0.9057], ["O", 0.5049, 0.3624, 0.7787], ["Zr", 0.8764, 0.5037, 0.9258], ["O", 0.5143, 0.3537, 0.7175], ["O", 0.4783, 0.2027, 0.9116], ["O", 0.0067, 0.0266, 0.9613], ["O", 0.7817, 0.3957, 0.8041], ["O", 0.6248, 0.8007, 0.8616], ["Zr", 0.8163, 0.7952, 0.8584], ["O", 0.4924, 0.5129, 0.962], ["O", 0.8342, 0.1588, 0.6725], ["O", 0.8095, 0.5101, 0.7233], ["Ti", 0.6615, 0.5284, 0.6995], ["Zr", 0.0098, 0.327, 0.8815], ["Ti", 0.3057, 0.5152, 0.933], ["O", 0.3118, 0.6885, 0.8649], ["Ti", 0.6019, 0.8585, 0.8195], ["O", 0.6427, 0.3239, 0.6729], ["Zr", 0.835, 0.0052, 0.9313], ["Ti", 0.2415, 0.679, 0.7594], ["O", 0.3406, 0.1691, 0.8494], ["Zr", 0.615, 0.1448, 0.9298], ["Ti", 0.2202, 0.8774, 0.9232]]}, "definitions": "The barrier for holes is the channel's valence edge less the insulator's, and that for electrons is the insulator's conduction edge less the channel's. By our own rule, the glass's valence edge passes over one filled level for every 20 anions, which in oxides usually puts it 0.2 to 0.7 eV under the highest, and with nitrogen can put it further. Its conduction edge passes over up to as many empty levels that are spread over fewer than ten atoms.", "run_times": ["r²SCAN and HSE06 on the channel's crystal (8 atoms): 8 s on 16 vCPUs (Intel Xeon).", "melt, quench and vibrations of the glass with PET-MAD, 6 runs (105 atoms): 2,243 to 2,755 s each on 4 vCPUs (AMD EPYC).", "r²SCAN relaxation of the glass in the DFT code, 6 runs (105 atoms): 144 to 437 s each on 16 vCPUs (AMD EPYC, Intel Xeon).", "levels of the glass in the DFT code, once with HSE06 and twice with dielectric-dependent PBE0, 6 runs (105 atoms): 324 to 544 s each on 16 vCPUs (AMD EPYC, Intel Xeon).", "melt and quench of the insulator on the channel with PET-MAD, 10 runs (276 atoms): 504 to 1,427 s each on 16 vCPUs (AMD EPYC, Intel Xeon).", "r²SCAN relaxation of the stack in the DFT code, 10 runs (372 atoms): 204 to 576 s each on 16 vCPUs (Intel Xeon)."]}